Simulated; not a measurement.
{"formula": "Mo3Pd2N", "space_group": "P4_132", "property": "electric field gradients and quadrupole couplings", "method": {"name": "r²SCAN", "program": "dft", "known_error": "In our tests on 74 crystals, 83 quadrupole couplings of various elements lay typically 10% from the measured ones, and within 25% four times in five, though small ones can be far off."}, "notes": ["The gradients are for atoms at rest. Vzz is the tensor's principal value of largest size. A coupling is the size of eQVzz/h, for the isotope's tabulated quadrupole moment Q (Stone, IAEA, INDC(NDS)-0833, 2021)."], "caution": "Some of these results are doubtful; see the notes after them.", "structure": {"cell": {"a": 6.823}, "sites": [["Mo", "12d", 0.125, 0.2019, 0.4519], ["Pd", "8c", 0.0601, 0.0601, 0.0601], ["N", "4a", 0.375, 0.375, 0.375]], "relaxed_in": "r²SCAN", "starting_structure": "a measured one from the Crystallography Open Database"}, "values": {"sites": {"Mo": {"Vzz_1e21_V_per_m2": 6.02, "asymmetry": 0.95, "isotope": "95Mo", "quadrupole_coupling_size_MHz": 3.2, "highest_NQR_line_MHz": 0.854}, "Pd": {"Vzz_1e21_V_per_m2": null}, "N": {"Vzz_1e21_V_per_m2": 0.34, "asymmetry": 0.0, "Vzz_axis": "along ⟨111⟩", "isotope": "14N", "quadrupole_coupling_size_MHz": 0.167, "highest_NQR_line_MHz": 0.125}}}, "ground_state": {"method": "r²SCAN", "program": "dft", "energy_above_hull_meV_per_atom": 0, "magnetic_order": "none"}, "notes_on_the_results": {"notes": ["In 10²¹ V/m², Vzz comes out as +1.2 (asymmetry 0.00) at Pd. That isn't given as a value, since it's what is left of large parts that cancel, on which our codes have disagreed.", "Among the atoms of N, Vzz lies along 4 different directions.", "By Löwdin's projections, N's p orbital along the axis of Vzz holds 1.37 electrons, and the two across it 1.37 each on average. These counts move charge from anions to cations, so they compare only between sites with like neighbours, and to about 0.03 electron. In our tests an imbalance of under 0.2 electron followed the gradient poorly.", "At Mo, a coarser mesh of k-points may change the gradient by up to a quarter, or by 0.04 × 10²¹ V/m² where it is small.", "Where the asymmetry is near 1, Vzz's sign and axis say little."]}, "run_times": {"this_property": ["r²SCAN single point with electric field gradients (24 atoms, 686 k-points): 29 s on 16 vCPUs (Intel Xeon).", "r²SCAN single point with electric field gradients (24 atoms, 250 k-points): 54 s on 4 vCPUs (AMD EPYC).", "r²SCAN single point (24 atoms, 250 k-points): 92 s on 4 vCPUs (AMD EPYC).", "Together these used 17 vCPU-minutes."]}}